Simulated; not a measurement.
{"formula": "KGaTi2O6", "space_group": "C2/c", "property": "spin–orbit splittings at the band edges", "method": {"name": "r²SCAN with spin–orbit coupling", "program": "dft", "known_error": "In our tests on 11 semiconductors with no atom heavier than tellurium, r²SCAN's split-off energies were typically 5% under the measured ones (in Carrier and Wei, arXiv:cond-mat/0403409), while its gaps are usually too narrow, and its spin splittings have had only one test against measurement (Sakano et al., arXiv:1205.3005)."}, "notes": ["The bands, and so the gap, were made self-consistent with spin–orbit coupling, with no atom moved.", "The crystal has an inversion, which with time reversal keeps every level twofold, so no band's spins are split.", "Coordinates of k are in the reciprocal axes of the conventional cell.", "The remaining notes are on the crystal's structure and ground state.", "In a wide-gap oxide of Ti, V, Nb, Ta, Mo or W, the gap in r²SCAN is typically 0 to 15% below the measured edge of absorption, by our tests."], "structure": {"cell": {"a": 9.213, "b": 11.502, "c": 6.181, "beta": 112.55}, "sites": [["K", "4e", 0, 0.1047, 0.25], ["Ga", "4e", 0, 0.7992, 0.25], ["Ti", "8f", 0.1433, 0.421, 0.1577], ["O", "8f", 0.0782, 0.2823, 0.0231], ["O", "8f", 0.1195, 0.4608, 0.4444], ["O", "8f", 0.1461, 0.0987, 0.7217]], "relaxed_in": "r²SCAN", "starting_structure": "a calculated one from the Alexandria database"}, "values": {"r²SCAN_gap_without_the_coupling_eV": 3.95, "r²SCAN_gap_with_the_coupling_eV": 3.95, "valence_top_at": "near k = (0, 1, 0.29)", "conduction_bottom_at": "near k = (0.08, 0.92, 0.08)", "valence_spin_splitting_meV": 0, "valence_spin_splitting_coefficient_α_eV_Å": 0, "conduction_spin_splitting_meV": 0, "conduction_spin_splitting_coefficient_α_eV_Å": 0}, "ground_state": {"method": "r²SCAN", "program": "dft", "energy_above_hull_meV_per_atom": 56, "magnetic_order": "none"}, "notes_on_the_results": {"notes": ["Without the coupling, neither edge is a threefold level that lies clear of the other bands, so no split-off energy is given."]}, "run_times": {"this_property": ["r²SCAN+SOC single point with band energies (20 atoms, 36 k-points, with a search for the band edges over many further k-points): 17 s on 16 vCPUs (Intel Xeon)."]}}